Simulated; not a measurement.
{"formula": "Ti2GaSb3", "space_group": "P-4m2", "property": "electric field gradients and quadrupole couplings", "method": {"name": "r²SCAN", "program": "dft", "known_error": "In our tests on 74 crystals, 83 quadrupole couplings of various elements lay typically 10% from the measured ones, and within 25% four times in five, though small ones can be far off."}, "notes": ["The gradients are for atoms at rest. Vzz is the tensor's principal value of largest size. A coupling is the size of eQVzz/h, for the isotope's tabulated quadrupole moment Q (Stone, IAEA, INDC(NDS)-0833, 2021). A site's number counts its element's sites in the structure's order.", "Spin–orbit coupling is left out, which can move the gradients at and beside Sb. In our tests it moved some heavy elements' by next to nothing, and Bi's in Bi₂Se₃ by over half."], "caution": "Some of these results are doubtful; see the notes after them.", "structure": {"cell": {"a": 3.819, "c": 8.346}, "sites": [["Ti", "2g", 0, 0.5, 0.2587], ["Ga", "1a", 0, 0, 0], ["Sb", "1b", 0.5, 0.5, 0], ["Sb", "2g", 0, 0.5, 0.6169]], "relaxed_in": "r²SCAN", "starting_structure": "a calculated one, made by putting other elements into a structure from the Materials Project or the Crystallography Open Database and relaxing it with the learned potential PET-OMat"}, "values": {"sites": {"Ti": {"Vzz_1e21_V_per_m2": -1.35, "asymmetry": 0.7, "isotope": "49Ti", "quadrupole_coupling_size_MHz": 8.08, "highest_NQR_line_MHz": 1.64}, "Ga": {"Vzz_1e21_V_per_m2": -7.86, "asymmetry": 0.0, "isotope": "69Ga", "quadrupole_coupling_size_MHz": 32.5, "highest_NQR_line_MHz": 16.2}, "Sb1": {"Vzz_1e21_V_per_m2": -17.5, "asymmetry": 0.0, "Vzz_axis": "along c", "isotope": "121Sb", "quadrupole_coupling_size_MHz": 230, "highest_NQR_line_MHz": 69.1}, "Sb2": {"Vzz_1e21_V_per_m2": 5.35, "asymmetry": 0.32, "Vzz_axis": "along c (towards a neighbouring Ti)", "isotope": "121Sb", "quadrupole_coupling_size_MHz": 70.2, "highest_NQR_line_MHz": 20.7}}}, "ground_state": {"method": "r²SCAN", "program": "dft", "energy_above_hull_meV_per_atom": 40, "magnetic_order": "none"}, "notes_on_the_results": {"notes": ["By Löwdin's projections, Sb1's p orbital along the axis of Vzz holds 1.31 electrons, and the two across it 1.05 each on average; Sb2's p orbital along the axis of Vzz holds 1.15 electrons, and the two across it 1.19 each on average. These counts move charge from anions to cations, so they compare only between sites with like neighbours, and to about 0.03 electron. In our tests such counts followed large changes of a gradient, but not always those of about 10%.", "At Ti and Ga, a coarser mesh of k-points may change the gradient by up to a quarter, or by 0.04 × 10²¹ V/m² where it is small."]}, "run_times": {"this_property": ["r²SCAN single point with electric field gradients (6 atoms, 3,150 k-points): 19 s on 16 vCPUs (AMD EPYC).", "r²SCAN single point with electric field gradients (6 atoms, 1,568 k-points): 30 s on 4 vCPUs (AMD EPYC).", "r²SCAN single point (6 atoms, 726 k-points): 23 s on 4 vCPUs (AMD EPYC).", "Together these used 8.6 vCPU-minutes."]}}